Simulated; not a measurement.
{"formula": "HoCrTeO6", "space_group": "P-31c", "property": "dielectric response", "method": {"name": "r²SCAN+U (U = 1 eV on Cr) finite displacements for the vibrations and the Born charges, by forces and Berry phases, and HSE06 perturbation theory for the electronic permittivity, at 0 K, in its magnetic order and averaged over that order's domains", "program": "our DFT code", "known_error": "In our tests of this method on magnetic insulators in which HSE06 gave a value, most of them with a U, the electronic permittivity was typically 5% from the measured one (12 crystals, whose mean errors reached 10%), and the static one typically 7% (15, many measured at room temperature, whose mean errors reached 21%), but no tested crystal had 4f in the core."}, "notes": ["The indices and the reflectance, at normal incidence, hold well below the gap and above the vibrations, and the polarisability is by Clausius and Mossotti's relation. A single permittivity is a mean over directions, and the single index and the reflectance follow from the mean electronic permittivity. The principal indices are listed lowest first, and the birefringence is their spread.", "Tensors have x along a and y in the plane of a and b, and a Born tensor is that of the atom at its site's listed position, with a row for each direction of the field.", "The listed frequencies are harmonic, at Γ and transverse, with each degenerate set given once. Stability away from Γ wasn't calculated.", "The values leave out spin–orbit coupling.", "The remaining notes are on the crystal's structure and ground state.", "Ho is calculated as trivalent, with its 4f electrons held in the core, so their moment and levels are left out. Its PAW file is pslibrary's, regenerated with an added f projector that was set by agreement with VASP.", "In our tests on oxides, the gap in r²SCAN with a U missed measured ones by 0.5 eV on average, and was about as often too wide as too narrow.", "The ground state's values with spin–orbit coupling are our DFT code's without it, plus the changes that VASP finds in r²SCAN+U, since our DFT code can't add it with our PAW files that hold 4f electrons in the core.", "r²SCAN+U can choose the wrong magnetic order, or give one to a crystal that really has none."], "caution": "Some of these results are doubtful; see the notes after them.", "values": {"static_permittivity": 11.9, "electronic_permittivity": 3.81, "ionic_permittivity": 8.05, "refractive_index": 1.95, "principal_refractive_indices": [1.848, 2.003, 2.003], "birefringence": 0.155, "reflectance_below_the_gap": 0.104, "electronic_polarisability_Å3_per_formula_unit": 12.6, "static_permittivity_tensor": [[12.4, 0, 0], [0, 12.4, 0], [0, 0, 10.8]], "electronic_permittivity_tensor": [[4.01, 0, 0], [0, 4.01, 0], [0, 0, 3.42]], "born_charges_e": [{"site": "Ho", "mean": 4.35, "tensor": [[4.07, -0.14, 0], [0.14, 4.07, 0], [0, 0, 4.9]]}, {"site": "Cr", "mean": 2.94, "tensor": [[3.41, 0, 0], [0, 3.41, 0], [0, 0, 1.99]]}, {"site": "Te", "mean": 5.06, "tensor": [[5.61, 0, 0], [0, 5.61, 0], [0, 0, 3.95]]}, {"site": "O", "mean": -2.06, "tensor": [[-2.31, -0.21, 0.4], [-0.12, -2.05, -0.61], [0.38, -0.72, -1.81]]}], "infrared_active_frequencies_cm-1": [107, 144, 146, 217, 227, 290, 335, 378, 474, 503, 528, 585, 611, 666], "permittivity_that_each_adds": [0.1, 2.2, 1.59, 0.07, 0.07, 0.11, 0.9, 0.0, 1.57, 0.45, 0.32, 0.15, 0.37, 0.16], "other_optical_frequencies_cm-1": [112, 148, 175, 213, 268, 330, 354, 354, 386, 388, 489, 512, 547, 587, 593, 611, 682, 715, 722, 747], "highest_polar_longitudinal_frequency_cm-1": 749}, "structure": {"cell": {"a": 5.113, "c": 9.656}, "sites": [["Ho", "2b", 0, 0, 0], ["Cr", "2c", "1/3", "2/3", 0.25], ["Te", "2d", "2/3", "1/3", 0.25], ["O", "12i", 0.009, 0.3642, 0.6395]], "relaxed_in": "r²SCAN+U (U = 1 eV on Cr)", "starting_structure": "a calculated one from the Materials Project"}, "ground_state": {"method": "r²SCAN+U", "program": "our DFT code", "energy_above_hull_meV_per_atom": 0, "magnetic_order_without_4f_moments": "antiferromagnetic"}, "notes_on_the_results": {"notes": ["Perturbation theory here doesn't take r²SCAN with spin, so the electronic permittivity is HSE06's, on the same structure. The field's k-mesh was a little too coarse. So HSE06's response is corrected by half of the change that PBEsol+U shows from that mesh to a converged one, since HSE06's electronic permittivity changed by about that share in our tests. Uncorrected, the mean electronic permittivity is 3.77.", "Of the 8.05 that the ions add to the mean permittivity, 2.20 comes from the vibration at 144 cm⁻¹ (kinetic energy 62% Ho, 17% Te and 15% O), 1.59 from that at 146 cm⁻¹ (54% Ho and 33% O) and 1.57 from that at 474 cm⁻¹ (82% O and 16% Cr). The lowest vibration that adds 0.1 or more is at 107 cm⁻¹ (98% Ho), and adds 0.10. The polar vibrations' mean frequency, weighted by what each adds and taken over inverse squares, is 195 cm⁻¹.", "The lowest optical vibration's kinetic energy is 98% Ho, and the highest one's 80% O and 12% Te.", "The structure's symmetry forbids piezoelectricity.", "A comparison in PBEsol, with a U of 2.8 eV on Cr, on the crystal relaxed again, gave no result. One of its runs stopped before its end. That relaxation, and any run in PBEsol with phonons or Berry phases, count in this record's times, but not in its values.", "The remaining notes are on the crystal's structure and ground state.", "Learned potentials relaxed some other structures of this formula and put them higher, and DFT didn't calculate them, so one may still be lower."]}, "run_times": {"this_property": ["Our DFT code, r²SCAN+U finite-difference Γ-point phonons with their ground state (36 atoms, 24 k-points, spin-polarised): 38 min on 16 vCPUs (Intel Xeon).", "Our DFT code, r²SCAN+U single point with Berry-phase polarisation, 28 runs (36 atoms, 45 k-points, spin-polarised): 28 s to 2.9 min each on 16 vCPUs, summing to 40 min.", "Our DFT code, HSE06 single point (36 atoms, 6 k-points, spin-polarised): 3.5 min on 16 vCPUs (Intel Xeon).", "Our DFT code, HSE06 DFPT permittivity and Born charges with their ground state (36 atoms, 6 k-points, spin-polarised): 27 min on 32 vCPUs (Intel Xeon).", "Our DFT code, PBEsol+U single point (36 atoms, 24 k-points, spin-polarised): 53 s on 4 vCPUs (AMD EPYC).", "Our DFT code, PBEsol+U single point, 2 runs (36 atoms, 90 k-points, spin-polarised): 42 to 88 s each on 16 vCPUs.", "Our DFT code, PBEsol+U single point with band energies, 5 runs (36 atoms, 90 k-points, spin-polarised): from 50 s (bands at 16 k-points) to 1.9 min (bands at 47 k-points) on 16 vCPUs, summing to 6.0 min.", "Our DFT code, PBEsol+U DFPT permittivity and Born charges with their ground state, 2 runs (36 atoms, spin-polarised): 4.1 min (6 k-points) and 6.7 min (45 k-points, 96-point k-mesh for the field's response in a reduced basis) on 16 vCPUs.", "Our DFT code, PBEsol+U relaxation (36 atoms, 24 k-points, spin-polarised, 5 steps): 84 s on 16 vCPUs (AMD EPYC).", "Our DFT code, PBEsol+U DFPT Γ-point phonons, permittivity and Born charges with their ground state, unfinished (36 atoms, 45 k-points, spin-polarised): 1.8 h on 16 vCPUs (Intel Xeon).", "Together these used 71 vCPU-hours."]}}